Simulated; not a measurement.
{"formula": "V6MoGe", "space_group": "Cmmm", "property": "plasma frequency and Fermi velocity", "method": {"name": "r²SCAN", "program": "The DFT code and BoltzTraP2 26.3.1", "known_error": "In our tests on 28 metals, its plasma frequencies missed the measured ones by 13% in the median and were mostly too high, most of all in the magnets Fe and FeSn, at 1.7 and 2.6 times the measured."}, "notes": ["BoltzTraP2 interpolated the bands from 324 irreducible k-points. The sums over the Fermi surface are at 300 K, without spin–orbit coupling. The plasma frequency is Drude's, unscreened. All electrons are taken to have one mean free path λ, which isn't calculated. Correlations that make electrons heavier are left out."], "structure": {"cell": {"a": 6.005, "b": 8.522, "c": 4.234}, "sites": [["V", "4e", 0.25, 0.25, 0], ["V", "4h", 0.2357, 0, 0.5], ["V", "4j", 0, 0.2615, 0.5], ["Mo", "2a", 0, 0, 0], ["Ge", "2b", 0.5, 0, 0]], "relaxed_in": "r²SCAN", "starting_structure": "a calculated one from the Alexandria database"}, "values": {"plasma_frequency_eV": 3.73, "rms_fermi_velocity_1e5_m_per_s": 2.85, "resistivity_times_mean_free_path_1e-16_ohm_m2": 11.0, "lowest_plasma_frequency_eV": 2.63, "highest_plasma_frequency_eV": 4.42, "resistivity_times_mean_free_path_along_best_axis_1e-16_ohm_m2": 7.66, "resistivity_times_mean_free_path_along_worst_axis_1e-16_ohm_m2": 20.7}, "ground_state": {"method": "r²SCAN", "program": "dft", "energy_above_hull_meV_per_atom": 41, "magnetic_order": "none"}, "notes_on_the_results": {"notes": ["The plasma frequency is 4.42 eV along a, 3.91 along b and 2.63 along c, with a root mean square of 3.73. On their own k-mesh, these sums have 0.89 states per eV and atom at the Fermi level.", "The resistivity times λ is 7.66 × 10⁻¹⁶ Ω m² along a, 10.7 along b and 20.7 along c, with a harmonic mean of 11.0."]}, "run_times": {"this_property": ["r²SCAN single point with band energies (8 atoms, 420 k-points, bands at 120 k-points): 17 s on 4 vCPUs (AMD EPYC).", "r²SCAN single point with band energies, 2 runs (8 atoms, 420 k-points): 9 s (bands at 324 k-points) and 10 s (bands at 320 k-points) on 16 vCPUs (AMD EPYC).", "BoltzTraP2, band interpolation and Boltzmann transport, 2 runs (8 atoms, 7 bands): 4 s (120 irreducible k-points) and 6 s (324 irreducible k-points) on 4 vCPUs (AMD EPYC).", "Together these used 6.9 vCPU-minutes."]}}